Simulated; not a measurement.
{"step": "cyclo[C(CHCH3)CCHCHCH]* → cyclo[C(CCH3)CCHCHCH]* + H*", "face": "NiSi₂(111)", "about": "Part of a network of reactions for the thermal atomic layer deposition of NiSi2 on itself. The slab was cut from the crystal at rev-vdW-DF2's lattice (a = 5.437 Å), and is 10.9 Å thick, with its lowest 50% of atoms held and Si outermost. In rev-vdW-DF2 it had the lowest surface energy of 18 endings of 9 low-index faces that aren't polar, each in its smallest cell, at chemical potentials midway between those of the film's equilibria with its two neighbouring solids. In rev-vdW-DF2's tests of this slab with Cl, CO and an adatom, a finer k-mesh than the energies' moved an energy of adsorption by up to 0.02 eV (2.5%), a wider cell (where the site was the same) by 0.009 eV (1.1%), and more held layers by 0.01 eV (1.2%), where the percentages are of those energies' mean size.", "method": "Plane-wave PAW DFT in our DFT code. rev-vdW-DF2 made the structures and vibrations, from starts that learned potentials proposed, and r²SCAN+rVV10, optB88-vdW and RPBE are single points on those structures. optB88-vdW is close kin to rev-vdW-DF2, so their agreement shows little, and RPBE has no dispersion, so it binds large fragments too weakly. A star marks what is adsorbed. Each fragment is alone in its cell on a clean face, where a film that grows is crowded and rough. Energies are electronic, with no zero-point energy unless they say so. The slab is Ni36Si72, with its lowest 54 atoms held, in a cell of 1.15 nm² by 30 Å, with a dipole correction. Its k-mesh is 2×2 shifted for structures and 3×3 shifted for energies, which are extrapolated from a Gaussian smearing of 0.2 eV. Each energy had a search for lower electronic states. rev-vdW-DF2's also tested for a magnet, and the other methods have spin only where it found one. Wavenumbers are with the slab held still, so by the reduced mass the stretch of a bond to one of its atoms is too low, by up to about half where that atom is much the lighter. Reactants and products are each at their lowest found, and apart, from runs that aren't among those timed here. Atoms count as bonded within 1.22 times the sum of their covalent radii plus 0.1 Å, and hollows of different stacking aren't told apart.", "search": "The learned potential PET-MAD began 18 scans and 40 guesses with the bonds half made, and refined the lowest, which it also tried at 24 other places. Another learned potential climbed from 32 copies of the lowest tops. DFT tried 3 of the lowest paths, and a lower one may exist. Moves between sites and conformers are taken to be faster than the step. One calculator jumped between all these structures, which is the likely cause of any warning on its trajectory's energy.", "known_errors": ["Against 15 barriers of small molecules on Ru, Rh, Ir and NiAl, derived from measurements (three are those of functionals that match molecular beams, one of them RPBE), the mean absolute error was 0.41 eV (46% of the mean size) in rev-vdW-DF2, 0.50 (55%) in r²SCAN+rVV10, 0.35 (39%) in optB88-vdW and 0.16 (18%) in RPBE. On average rev-vdW-DF2 put the 7 from the gas 0.56 eV (77%) too low, the 5 splittings on the surface 0.29 eV (31%) too low and the 3 recombinations 0.28 eV (22%) too high. In rev-vdW-DF2, 29 differences between them of over 0.2 eV (0.87 on average) were 58% off, and 86% had the right sign. So rev-vdW-DF2 missed our pass mark (0.2 eV and 25%, with differences under 50% off and 85% right in sign). RPBE met it. Trends between faces are barely tested. No measured case had a halogen, a precursor or a large ligand, or was on Mo or a silicide.", "A random 162 steps were searched again on PET-MAD alone, about three times as hard and from another seed. In rev-vdW-DF2 its top was over 0.1 eV lower (about 14% of a typical barrier) in 24, and that much higher in 11. Only 10 of the lower ones were converged saddles that lead to the products, and those were at most 0.5 eV lower.", "As a test of the program alone, VASP made r²SCAN+rVV10 single points on the same structures for 1099 steps of smaller fragments without spin. Its barriers differed from our DFT code's by a mean 0.004 eV (0.6% of their mean size), and by at most 0.03."], "outcome": "The top is a saddle that was converged on DFT's forces, with a negative curvature along its mode. DFT relaxations from its two sides gave the structures before and after it. Those could stop at 0.05 eV/Å, so either may be a shelf and no true minimum.", "top_above_the_reactants_eV": {"rev-vdW-DF2": 1.23, "r²SCAN+rVV10": 1.33, "optB88-vdW": 1.23, "RPBE": 1.21, "range": "0.12 eV, 10% of their mean size (0.10 eV without RPBE)"}, "reaction_energy_eV": {"rev-vdW-DF2": 0.48, "r²SCAN+rVV10": 0.43, "optB88-vdW": 0.44, "RPBE": 0.37, "range": "0.11 eV, 26% of their mean size (0.05 eV without RPBE)", "signs": "agree"}, "rates": {"about": "By transition-state theory, at kT/h over the highest in free energy of the top and the two sides, with no tunnelling, diffusion or count of equivalent paths. Where two fragments meet, a constant is per site, and is to be multiplied by both coverages. The adsorbate's atoms vibrate harmonically on a rigid slab, with imaginary modes and those under 50 cm⁻¹ raised to that, which understates the entropy of what is loosely bound.", "°C": [200, 300, 400], "forward": {"rev-vdW-DF2_zero_point_change_to_the_top_eV": -0.2, "rev-vdW-DF2_prefactor_over_the_top_at_300_°C_per_s": "8.3e+12", "log10_rate_constant_per_s": {"rev-vdW-DF2": [1.9, 3.9, 5.3], "r²SCAN+rVV10": [0.8, 3.0, 4.6], "optB88-vdW": [1.8, 3.8, 5.3], "RPBE": [2.1, 4.0, 5.4], "range": [1.3, 1.0, 0.8], "range_without_RPBE": [1.1, 0.9, 0.7]}}, "backward": {"rev-vdW-DF2_zero_point_change_to_the_top_eV": -0.06, "rev-vdW-DF2_prefactor_over_the_top_at_300_°C_per_s": "3.2e+12", "log10_rate_constant_per_s": {"rev-vdW-DF2": [5.2, 6.5, 7.4], "r²SCAN+rVV10": [3.6, 5.2, 6.3], "optB88-vdW": [4.7, 6.1, 7.1], "RPBE": [4.2, 5.7, 6.7], "range": [1.6, 1.3, 1.1], "range_without_RPBE": [1.6, 1.3, 1.1]}}}, "in_rev-vdW-DF2": {"apart": {"cyclo[C(CHCH3)CCHCHCH]*": "C to 1 Si (×2); C to 1 Ni and 1 Si", "cyclo[C(CCH3)CCHCHCH]*": "C to 1 Si (×2); C to 1 Ni and 1 Si", "H*": "H to 1 Si"}, "along_the_path": {"before": {"eV_against_the_top_on_the_structures_mesh": -1.26, "parting_C5–H6_Å": 1.11, "bonded": "C to 1 Si (×2); C to 1 Ni and 1 Si"}, "top": {"eV_against_the_top_on_the_structures_mesh": 0.0, "parting_C5–H6_Å": 1.76, "bonded": "C to 1 Si (×2); H to 1 Si; C to 1 Ni and 1 Si"}, "after": {"eV_against_the_top_on_the_structures_mesh": -0.68, "parting_C5–H6_Å": 3.54, "bonded": "C to 1 Si (×2); H to 1 Si; C to 1 Ni and 1 Si"}}, "at_the_top": {"bonds_to_the_slab_Å": {"C5–Si(s)": [1.91], "H6–Si(s)": [1.68], "C8–Si(s)": [1.93], "C8–Ni(s)": [2.08], "C9–Si(s)": [2.06]}, "own_bonds_Å": {"C1–C5": 1.5, "C5–C7": 1.41, "C7–C8": 1.46, "C8–C9": 1.51, "C9–C11": 1.46, "C7–C13": 1.44, "C11–C13": 1.37}, "bader_charge_e": -2.04, "bader_charges_e": {"C1": 0.02, "C5": -0.66, "C7": -0.01, "C8": -0.76, "C9": -0.43, "C11": -0.02, "C13": -0.03}, "work_function_eV": {"clean": 4.74, "with_it": 4.17}, "d_band_centre_of_the_bonded_atoms_when_clean_eV": -2.67, "largest_move_of_a_slab_atom_Å": 0.28, "wavenumbers_cm-1": "997i 105 127 141 193 231 248 266 292 321 466 509 599 636 705 763 785 797 876 908 923 973 986 1027 1055 1084 1096 1162 1210 1241 1323 1349 1411 1424 1438 1478 2903 2945 2948 2986 3106 3127", "structure_Å": "C1 0.00 0.00 2.71; H2 -0.50 -0.24 3.67; H3 0.82 0.71 2.92; H4 0.47 -0.92 2.33; C5 -0.97 0.56 1.71; H6 -1.81 -0.94 1.31; C7 -1.88 1.57 2.08; C8 -2.88 2.15 1.18; C9 -3.16 3.52 1.74; H10 -4.19 3.93 1.70; C11 -2.50 3.57 3.04; H12 -2.54 4.42 3.71; C13 -1.79 2.42 3.25; H14 -1.16 2.20 4.11; Si(s) -0.40 0.99 -0.05; Si(s) -2.23 -2.02 0.09; Ni(s) -2.26 2.25 -0.80; Si(s) -4.19 1.22 0.11; Si(s) -2.38 4.48 0.08"}}, "run_times": ["a search for a fragment's poses with the learned potential PET-MAD (122 atoms): 711 s on 16 vCPUs (AMD EPYC).", "a search for a step's saddles with the learned potential PET-MAD (122 atoms): 1,942 s on 16 vCPUs (Intel Xeon).", "rev-vdW-DF2 search for a saddle and its ends in our DFT code, with the learned potential PET-MAD choosing the steps (122 atoms): 748 s on 16 vCPUs (AMD EPYC).", "rev-vdW-DF2 relaxation of a slab in our DFT code (108 atoms): 33 s on 16 vCPUs (AMD EPYC).", "rev-vdW-DF2 single point on a slab in our DFT code, with a search for lower electronic states, 3 runs (108 to 122 atoms): 26 to 574 s each on 16 vCPUs (AMD EPYC, Intel Xeon).", "r²SCAN+rVV10 single point on a slab in our DFT code, with a search for lower electronic states, 2 runs (108 to 122 atoms): 154 to 1,035 s each on 16 vCPUs (AMD EPYC, Intel Xeon).", "optB88-vdW single point on a slab in our DFT code, with a search for lower electronic states, 2 runs (108 to 122 atoms): 47 to 91 s each on 16 vCPUs (AMD EPYC, Intel Xeon).", "RPBE single point on a slab in our DFT code, with a search for lower electronic states, 2 runs (108 to 122 atoms): 34 to 123 s each on 16 vCPUs (AMD EPYC, Intel Xeon).", "searches for saddles and their ends with a learned potential, and not DFT (122 atoms): 8 s on one shared H100.", "rev-vdW-DF2 force constants of an adsorbate by finite differences in our DFT code, 3 runs (122 atoms): 549 to 1,909 s each on 16 vCPUs (AMD EPYC, Intel Xeon)."]}